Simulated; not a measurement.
{"formula": "Ba2YInTe5", "space_group": "Cmc2_1", "property": "the gap in a hybrid made for molecules, with unscreened exchange at long range", "method": {"name": "a long-range corrected hybrid, starting from the crystal as relaxed in r²SCAN+rVV10", "program": "dft", "settings": {"hybrid": "LC-wPBE"}, "run_in": "LC-ωPBE", "as_run": ["The DFT code calculated the crystal as relaxed in r²SCAN+rVV10, with no atom moved, in LC-ωPBE, which has no exact exchange at short range and 100% at long range, on PBE."], "in_general": "CAM-B3LYP (Yanai et al., 2004) and LC-ωPBE (Vydrov and Scuseria, 2006) lack a crystal's screening. Spin–orbit coupling and zero-point motion are left out. Allowing for those, in our tests CAM-B3LYP's gaps were 1 to 3 eV too wide in semiconductors and main-group oxides, and LC-ωPBE's 4 to 5, reaching 5 and 7 with partly filled d shells. CAM-B3LYP was within about 1 eV in alkali halides and alkaline-earth fluorides. The DFT code gives the levels and the moments. Our own scripts find the band edges, taking levels between the k-mesh's points from a like hybrid of shorter range.", "caveats": ["Spin–orbit coupling, which is left out, may narrow this gap. In our tests on 257 tellurides, pooled over methods from PBE and r²SCAN to hybrids and G₀W₀, it took 0.2 eV off the gap in the median, and up to 0.6."]}, "notes": ["The DFT code calculated the crystal as relaxed in r²SCAN+rVV10, with no atom moved, in LC-ωPBE, which has no exact exchange at short range and 100% at long range, on PBE."], "structure": {"cell": {"a": 4.545, "b": 20.228, "c": 14.189}, "sites": [["Ba", "4a", 0, 0.1191, 0], ["Ba", "4a", 0, 0.1304, 0.3663], ["Y", "4a", 0, 0.2088, 0.6642], ["In", "4a", 0, 0.444, 0.249], ["Te", "4a", 0, 0.049, 0.6316], ["Te", "4a", 0, 0.2922, 0.0207], ["Te", "4a", 0, 0.3097, 0.3174], ["Te", "4a", 0, 0.3563, 0.681], ["Te", "4a", 0, 0.4956, 0.921]], "relaxed_in": "r²SCAN+rVV10", "starting_structure": "a measured one from the Crystallography Open Database"}, "values": {"band_gap_by_LC-ωPBE_in_eV": 5.66}, "notes_on_the_results": {"notes": ["Band gap (LC-ωPBE): 5.66 eV, direct, at Γ. Spin–orbit coupling, which is left out, may narrow this gap. In our tests on 257 tellurides, pooled over methods from PBE and r²SCAN to hybrids and G₀W₀, it took 0.2 eV off the gap in the median, and up to 0.6. r²SCAN+rVV10's own gap is 1.06 eV, and direct."]}, "run_times": {"this_calculation": ["LC-ωPBE single point (18 atoms, 24 k-points): 4.8 min on 32 vCPUs (AMD EPYC).", "The DFT code, double-range-separated hybrid single point with band energies (18 atoms, 24 k-points, bands at 2 k-points): 4.5 min on 32 vCPUs (Intel Xeon).", "Together these used 4.9 vCPU-hours."]}}